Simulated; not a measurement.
{"formula": "Tm4N2S3", "space_group": "C2/m", "property": "band gap", "method": {"name": "HSE06, without phonons or spin–orbit coupling", "program": "our DFT code", "known_error": "In our tests on six semiconductors with 4f electrons in the core, HSE06's gap was narrower than the measured one, mostly an edge of absorption, by 0.35 eV on average and by up to 0.6."}, "notes": ["Real 4f levels can lie within the gap, and absorb light below it.", "Coordinates of k are in the reciprocal axes of the conventional cell.", "The remaining notes are on the crystal's structure and ground state.", "Tm is calculated as trivalent, with its 4f electrons held in the core, so their moment and levels are left out. Its PAW file is pslibrary's, regenerated with an added f projector that was set by agreement with VASP.", "Tm's empty 4f level may really lie below the conduction band, and narrow the gap."], "caution": "The crystal's structure or ground state is in some doubt; see the notes after the results.", "values": {"band_gap_eV": 2.38, "gap_type": "indirect", "valence_top_at": "zone-boundary point k = (1, 0, −0.5)", "conduction_bottom_at": "zone-boundary point k = (1, 0, 0)", "least_direct_gap_eV": 2.44, "least_direct_gap_at": "zone-boundary point k = (1, 0, −0.5)"}, "structure": {"cell": {"a": 12.671, "b": 3.75, "c": 9.663, "beta": 128.07}, "sites": [["Tm", "4i", 0.2385, 0, 0.3518], ["Tm", "4i", 0.4369, 0, 0.1467], ["N", "4i", 0.3573, 0, 0.6379], ["S", "2a", 0, 0, 0], ["S", "4i", 0.1741, 0, 0.7833]], "relaxed_in": "r²SCAN", "starting_structure": "a calculated one, made by putting other elements into a structure from the Materials Project or the Crystallography Open Database and relaxing it with the learned potential PET-OMat"}, "ground_state": {"method": "r²SCAN", "program": "our DFT code", "energy_above_hull_meV_per_atom": 0, "band_gap_eV": 1.79, "magnetic_order_without_4f_moments": "none"}, "notes_on_the_results": {"notes": ["The remaining notes are on the crystal's structure and ground state.", "Learned potentials relaxed some other structures of this formula and put them higher, and DFT didn't calculate them, so one may still be lower."]}, "run_times": {"this_property": ["Our DFT code, HSE06 single point with band energies (9 atoms, 60 k-points, bands at 3 k-points): 72 s on 16 vCPUs (AMD EPYC)."]}}